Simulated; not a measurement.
{"formula": "Zn4V2O9", "space_group": "P2_1", "property": "point defect", "of": {"defect": "Mo on V's site", "site": ["V", "2a", 0.0425, 0.7037, 0.5565]}, "method": {"name": "HSE06 supercell at one k-point, with the atoms held where r²SCAN left them after a search in PBEsol, and corrected for its size", "program": "VASP 6.6.1, with our DFT code for the band gap and the permittivities, and pydefect 0.10.1 for the correction", "known_error": "Twenty donors' levels were 0.13 eV from measured ones on average, but the eight deeper than 0.1 eV were 0.3 off and the worst 1.2."}, "notes": ["Only the nearest neighbours are listed, so longer bonds may be left out.", "In such a compound of V, HSE06's gap may be too wide as well as too narrow, and the levels' depths err with it.", "The remaining notes are on the crystal's structure and ground state.", "In our tests on thirteen oxides of pentavalent V, the gap in r²SCAN was from 13% narrower than the measured one to 30% wider, and more often wider."], "caution": "Some of these results are doubtful; see the notes after them.", "structure": {"cell": {"a": 9.668, "b": 8.135, "c": 10.326, "beta": 117.27}, "sites": [["Zn", "2a", 0.0635, 0, 0.2366], ["Zn", "2a", 0.0664, 0.3882, 0.2273], ["Zn", "2a", 0.1936, 0.7517, 0.0823], ["Zn", "2a", 0.2518, 0.0068, 0.7402], ["Zn", "2a", 0.2607, 0.3816, 0.7376], ["Zn", "2a", 0.285, 0.7031, 0.3885], ["Zn", "2a", 0.3976, 0.4536, 0.2069], ["Zn", "2a", 0.4403, 0.0301, 0.2824], ["V", "2a", 0.0425, 0.7037, 0.5565], ["V", "2a", 0.144, 0.1748, 0.0035], ["V", "2a", 0.3598, 0.1894, 0.5202], ["V", "2a", 0.4678, 0.6776, 0.9696], ["O", "2a", 0.0115, 0.1824, 0.0794], ["O", "2a", 0.0581, 0.878, 0.6616], ["O", "2a", 0.0796, 0.5307, 0.6683], ["O", "2a", 0.0716, 0.3144, 0.8707], ["O", "2a", 0.131, 0.1964, 0.6013], ["O", "2a", 0.1377, 0.9768, 0.9455], ["O", "2a", 0.1848, 0.718, 0.5096], ["O", "2a", 0.1863, 0.1892, 0.3658], ["O", "2a", 0.2214, 0.5411, 0.2342], ["O", "2a", 0.2591, 0.8911, 0.2555], ["O", "2a", 0.3205, 0.2277, 0.1486], ["O", "2a", 0.3456, 0.195, 0.8852], ["O", "2a", 0.3461, 0.6294, 0.0454], ["O", "2a", 0.3825, 0.3713, 0.6076], ["O", "2a", 0.3972, 0.0253, 0.6404], ["O", "2a", 0.4154, 0.8555, 0.878], ["O", "2a", 0.4482, 0.5263, 0.8454], ["O", "2a", 0.4987, 0.1765, 0.4597]], "relaxed_in": "r²SCAN", "starting_structure": "a measured one from the Crystallography Open Database"}, "values": {"host_band_gap_eV": 3.99, "stable_charges": [1, 0], "further_charges_may_be_stable": true, "transition_levels": [{"charges": "+1/0", "above_valence_band_eV": 3.29, "below_conduction_band_eV": 0.71}]}, "ground_state": {"method": "r²SCAN", "program": "our DFT code", "energy_above_hull_meV_per_atom": 8, "magnetic_order": "none"}, "notes_on_the_results": {"notes": ["Charges from +1 to −1 were calculated, in a supercell of 120 atoms whose images lie 10.4 Å apart. There, at one mean-value k-point, away from Γ, VASP relaxed ten defect structures with PBEsol, and then, with r²SCAN, the best at each charge that the defect held. A relaxation stops, often at its first step in the second functional, once it is predicted to gain under 4 meV more in the first or 8 meV in the second, and that gain is counted. One that runs out of steps may have up to 50 meV left. The size correction (after Kumagai and Oba) uses a static permittivity of 10.6 to 14.1 by axis. Of three sites it is on the one that is lowest at a charge of +1, by 0.17 and 0.19 eV in PBEsol. Its other charges were started only there, and on another site its levels may differ. Of the four sites that V has, only three were calculated.", "VASP then ran HSE06 on two of the defect's structures and on the perfect cell, with the atoms held. Those are the states that were stable in r²SCAN or might become so, and the hybrid hasn't tested any other charge. The valence-band top is the perfect cell's highest level, moved by r²SCAN's step from its k-point to the true top, and the gap of 4.0 eV is HSE06's by our DFT code.", "As the Fermi level rises through the gap, the defect's charge goes from +1 to 0. (+1/0) lies 3.29 eV above the valence-band top and 0.71 eV below the conduction-band bottom. No negative state was found to be stable in the gap (but no starting structure put a second electron into the first one's distortion).", "Counting from the valence-band top, the study from r²SCAN's energies, in the same gap, has (+1/0) at 3.09 eV. That study's energy at a charge of 0 isn't plain r²SCAN's, whose self-interaction tends to spread a carrier. The trapped electron's energy is taken from its orbital, as calculated in the same structure without that carrier.", "At a charge of +1, it has 4 O at 1.73 to 1.80 Å, where V had 4 O at 1.66 to 1.75 Å. At a charge of 0, with one unpaired electron and 80% of the atoms' spin on one Mo, it has 4 O at 1.79 to 1.86 Å, where V had 4 O at 1.66 to 1.75 Å.", "With self-interaction taken out, the study in r²SCAN traps an electron 0.90 eV from the conduction-band bottom, at a charge of 0. Methods can differ by half an eV or more on such a carrier, even on one structure.", "Where Mo has a partly filled d or f shell, its levels are less sure, since its structures and spins are r²SCAN's, and a hybrid too can misplace such a shell. At a charge of −1 the extra electrons spread widely from each of the search's usual starting structures that settled in PBEsol, whose conduction band lies too low. So four distorted starting structures were relaxed again at a k-point where that band lies 0.06 eV higher. None gave a settled structure with those electrons localised in the gap. A DX centre isn't ruled out."]}, "run_times": {"this_property": ["Our DFT code, r²SCAN single point (60 atoms, 16 k-points): 45 s on 4 vCPUs (Intel Xeon 6975P-C).", "Our DFT code, HSE06 single point with band energies (60 atoms, 20 k-points, bands at 2 k-points): 34 min on 32 vCPUs (AMD EPYC).", "Our DFT code, r²SCAN single point with band energies (60 atoms, 30 k-points, bands at 4 k-points): 80 s on 4 vCPUs (AMD EPYC 9R45).", "Our DFT code, r²SCAN DFPT Γ-point phonons, permittivity and Born charges with their ground state (60 atoms, 24 k-points, further k-points of its own for the field's response): 14 min on 16 vCPUs (AMD EPYC).", "pydefect, finite-size charge corrections, 17 runs: 2 to 6 s each on 4 vCPUs, summing to 52 s.", "Its runs, timed or not, include those on the perfect crystal, and the semilocal search for the defect's structures."]}}